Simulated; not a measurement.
{"formula": "La4IrPSe2", "space_group": "P2/m", "property": "Mössbauer parameters", "of": {"nucleus": "193Ir"}, "method": {"name": "r²SCAN+rVV10", "program": "dft", "known_error": "These runs use's own PAW data, which differ from the ground state's."}, "notes": ["Spin–orbit coupling is left out, which can move the gradients at and beside Ir. In our tests it moved some heavy elements' by next to nothing, and Bi's in Bi₂Se₃ by over half."], "structure": {"cell": {"a": 7.383, "b": 4.238, "c": 7.502, "beta": 107.73}, "sites": [["La", "2m", 0.2436, 0, 0.776], ["La", "2n", 0.2436, 0.5, 0.2334], ["Ir", "1a", 0, 0, 0], ["P", "1e", 0.5, 0.5, 0], ["Se", "1f", 0, 0.5, 0.5], ["Se", "1g", 0.5, 0, 0.5]], "relaxed_in": "r²SCAN+rVV10", "starting_structure": "a calculated one from the Alexandria database"}, "values": {"sites": {"Ir": {"isomer_shift_mm_per_s": 3.77, "quadrupole_splitting_mm_per_s": 5.56, "Vzz_1e21_V_per_m2": 35.8, "asymmetry": 0.22, "Vzz_axis": "towards a neighbouring La"}}}, "ground_state": {"method": "r²SCAN+rVV10", "program": "dft", "energy_above_hull_meV_per_atom": 48, "magnetic_order": "none"}, "notes_on_the_results": {"notes": ["The parameters are for atoms at rest. Velocities are for the γ ray of 73 keV. The splitting has the sign of eQVzz, for the ground level's tabulated quadrupole moment Q of +751 mb (Stone, IAEA, INDC(NDS)-0833, 2021).", "By Löwdin's projections in the DFT code, Ir's d orbitals hold 8.15 electrons, and dxy + dx²−y² − (dxz + dyz)/2 − dz² is +0.09, with z along the axis of Vzz. These counts move charge from anions to cations, so they compare only between sites with like neighbours, and to about 0.03 electron. A positive imbalance makes Vzz more positive, but uneven p orbitals, which aren't counted, often outweigh it.", "The isomer shift is against Ir metal, from the density at the nucleus by a straight line that is fitted to the measured shifts of 7 sites. So few sites make the known error itself unsure, and five of them are complex ions, which we calculated in salts of our own choice."]}, "run_times": {"this_property": ["r²SCAN+rVV10 single point with electric field gradients (8 atoms, 1,760 k-points): 45 s on 16 vCPUs (Intel Xeon).", "r²SCAN+rVV10 single point with electric field gradients on a coarser k-mesh as a check (8 atoms, 864 k-points): 3.3 min on 4 vCPUs (Intel Xeon).", "r²SCAN+rVV10 single point (8 atoms, 384 k-points): 15 s on 16 vCPUs (AMD EPYC).", "Together these used 29 vCPU-minutes."]}}